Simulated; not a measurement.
{"formula": "RbPbYCl6", "space_group": "P-31c", "property": "relaxed structure and formation energy", "method": {"name": "r²SCAN+rVV10", "program": "dft"}, "notes": ["A learned potential took the relaxation's first steps, and DFT finished it. No distortion of lower symmetry was looked for, except any that an order of spins or orbitals brings, so the crystal may be unstable against one.", "The values with spin–orbit coupling rest on a further run, with no atom moved. All the others leave it out. In our tests on four compounds of Pb, formation energies lay 0.12 eV per atom below measured enthalpies on average without the coupling, and 0.03 below with it.", "The hull is built from a list of measured and predicted phases of these elements, in the same method. Most of those were relaxed by a learned potential and then loosely by DFT, which in a few left the potential's cell as it was.", "In our tests the cohesive energies of 22 transition metals missed by 0.4 eV per atom on average, and a compound carries its elements' errors in proportion.", "Without spin–orbit coupling, which lowers free atoms of Tl, Pb, Bi and Po, the cohesive energy is too high.", "The formation energy is relative to bcc Rb, fcc Pb, hcp Y (ferromagnetic in r²SCAN+rVV10, unlike the real metal; the moments lower that metal by about 40 meV per Y atom) and Cl₂ molecules.", "Our list of phases has no other structure of this formula, so none was compared.", "The gap of a halide in r²SCAN+rVV10 is typically 25 to 35% too narrow, by our tests.", "With spin–orbit coupling a gap in r²SCAN+rVV10 is usually too narrow, so it needn't be nearer the real one than the gap without."], "structure": {"cell": {"a": 7.298, "c": 13.123}, "sites": [["Rb", "2b", 0, 0, 0], ["Pb", "2c", "1/3", "2/3", 0.25], ["Y", "2d", "2/3", "1/3", 0.25], ["Cl", "12i", 0.0251, 0.3849, 0.6338]], "relaxed_in": "r²SCAN+rVV10", "before_relaxation": {"source": "a calculated one from the Alexandria database", "space_group": "P-31c", "cell": {"a": 7.367, "c": 14.028}, "sites": [["Rb", "2b", 0, 0, 0], ["Pb", "2c", "1/3", "2/3", 0.25], ["Y", "2d", "2/3", "1/3", 0.25], ["Cl", "12i", 0.0259, 0.384, 0.6406]]}}, "values": {"formation_energy_eV_per_atom": -2.191, "energy_above_hull_meV_per_atom": 49, "cohesive_energy_eV_per_atom": 3.99, "band_gap_eV": 4.98, "gap_is_direct": false, "least_direct_gap_eV": 5.1, "density_g_per_cm3": 3.26, "volume_Å3_per_atom": 33.63, "magnetic_order": "none", "formation_energy_with_spin_orbit_eV_per_atom": -2.156, "band_gap_with_spin_orbit_eV": 4.15, "least_direct_gap_with_spin_orbit_eV": 4.15, "dimensions_of_bonding": 3, "is_polar": false, "nearest_neighbours_Å": {"Y–Cl": 2.64, "Pb–Cl": 2.89, "Rb–Cl": 3.24}, "neighbours": {"Rb": "6 Cl at 3.24 Å [RbCl₆ octahedron, angles 87 to 93°]", "Pb": "6 Cl at 2.89 Å [PbCl₆ octahedron, angles 77 to 96°]", "Y": "6 Cl at 2.64 Å [YCl₆ octahedron, angles 85 to 95°]", "Cl": "1 Y at 2.64 Å, 1 Pb at 2.89 Å and 1 Rb at 3.24 Å"}, "lowest_mixture_of_other_formulas": [{"formula": "RbY2Cl7", "space_group": "Pnma", "share_of_atoms": 0.37, "formation_energy_eV_per_atom": -2.672, "structure_is_from": "the Materials Project"}, {"formula": "PbCl2", "space_group": "Pnma", "share_of_atoms": 0.333, "formation_energy_eV_per_atom": -1.464, "structure_is_from": "the Materials Project"}, {"formula": "Rb2YCl5", "space_group": "Pnma", "share_of_atoms": 0.296, "formation_energy_eV_per_atom": -2.575, "structure_is_from": "Alexandria"}], "energy_above_that_mixture_meV_per_atom": 49}, "notes_on_the_results": {"notes": ["Through its 6 Cl, Pb shares edges with 3 Y. Through its 6 Cl, Y shares edges with 3 Pb. That count leaves out Rb.", "No moments survive from a start with parallel spins.", "The band gap is indirect, from a point near k = (0.28, 0.22, 0) to Γ. The least direct gap lies at a point near k = (0.35, 0.28, 0.29). Here k is in the reciprocal axes of the conventional cell."], "on_the_method": {"known_error": "On compounds with a large volume per atom in our tests, it missed measured formation enthalpies by 0.06 eV per atom and volumes by 1.7% on average. Its competing phases and elements may have used any of our builds. Put on one zero, their energies agreed within 0.13 meV per atom in nine of ten, but about one magnetic run in fifty ended in another state."}}, "run_times": {"relaxation_and_ground_state": ["The learned potential PET-MAD, first guess at the structure, which DFT may not use (18 atoms): 14 s on 4 vCPUs (Intel Xeon).", "r²SCAN+rVV10 single point, 2 runs (18 atoms): 6 s (32 k-points, spin-polarised) and 7 s (75 k-points) on 16 vCPUs.", "r²SCAN+rVV10 single point (18 atoms, 12 k-points): 15 s on 4 vCPUs (Intel Xeon).", "r²SCAN+rVV10 relaxation, 2 runs (18 atoms, 32 k-points): 5 s (2 steps) and 12 s (8 steps) on 16 vCPUs (AMD EPYC).", "r²SCAN+rVV10 single point with band energies, 3 runs (18 atoms, 32 k-points): from 9 s (bands at 21 k-points) to 17 s (bands at 42 k-points) on 16 vCPUs (Intel Xeon), summing to 43 s.", "r²SCAN+rVV10+SOC single point with band energies, 2 runs (18 atoms, 12 k-points): 9 s (bands at 9 k-points) and 12 s (with a search for the band edges over many further k-points) on 16 vCPUs (AMD EPYC).", "Together these used 27 vCPU-minutes."]}}